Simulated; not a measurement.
{"formula": "C8H8N2O4S2", "space_group": "P-1", "property": "band gap", "method": {"name": "HSE06, without phonons or spin–orbit coupling, but for the values that name the coupling", "program": "dft", "known_error": "In our tests on crystals of molecules or rare-gas atoms, HSE06's gap was 2 to 4.6 eV narrower than our G₀W₀'s and 3.8 narrower than one measured band gap, though 0.3 above one edge of absorption."}, "notes": ["Coordinates of k are in the reciprocal axes of the conventional cell."], "caution": "The crystal's structure or ground state is in some doubt; see the notes after the results.", "structure": {"cell": {"a": 7.303, "b": 7.762, "c": 9.943, "alpha": 85.15, "beta": 87.43, "gamma": 64.44}, "sites": [["C", "2i", 0.0667, 0.1431, 0.0721], ["C", "2i", 0.0945, 0.7187, 0.5325], ["C", "2i", 0.1705, 0.5486, 0.6146], ["C", "2i", 0.1484, 0.7214, 0.3966], ["C", "2i", 0.2315, 0.1221, 0.9802], ["C", "2i", 0.2991, 0.3757, 0.5626], ["C", "2i", 0.2778, 0.5489, 0.3459], ["C", "2i", 0.3498, 0.3783, 0.4266], ["H", "2i", -0.0085, 0.8499, 0.5753], ["H", "2i", 0.1274, 0.5509, 0.7204], ["H", "2i", 0.0911, 0.8533, 0.3324], ["H", "2i", 0.1784, 0.1404, 0.8768], ["H", "2i", 0.2844, 0.2307, 0.9956], ["H", "2i", 0.3574, 0.2431, 0.6255], ["H", "2i", 0.353, -0.0214, -0.0017], ["H", "2i", 0.3295, 0.735, 0.8208], ["O", "2i", 0.1752, 0.5299, 0.1041], ["O", "2i", 0.346, 0.0943, 0.3055], ["O", "2i", 0.3215, 0.9501, 0.6124], ["O", "2i", 0.45, 0.6332, 0.1231], ["N", "2i", 0.065, 0.8424, 0.8545], ["N", "2i", 0.5183, 0.2915, 0.1938], ["S", "2i", 0.3474, 0.5196, 0.1743], ["S", "2i", 0.4824, 0.175, 0.3342]], "relaxed_in": "r²SCAN+rVV10", "starting_structure": "a measured one from the Crystallography Open Database"}, "values": {"band_gap_eV": 5.19, "gap_type": "direct", "valence_top_at": "zone-boundary point k = (0, 0.5, 0.5)", "conduction_bottom_at": "zone-boundary point k = (0, 0.5, 0.5)", "least_direct_gap_eV": 5.19, "band_gap_with_spin_orbit_eV": 5.19}, "ground_state": {"method": "r²SCAN+rVV10", "program": "dft", "energy_above_hull_meV_per_atom": 323, "band_gap_eV": 4.42, "magnetic_order": "none"}, "notes_on_the_results": {"notes": ["The valence bands are as high at the zone-boundary point k = (0, 0.5, 0), to within 0.01 eV.", "Spin–orbit coupling doesn't change the gap in r²SCAN on this structure, and so is taken not to change HSE06's.", "The remaining notes are on the crystal's structure and ground state.", "The crystal's relaxation moved far from the starting structure.", "Its volume ends 9% smaller and its cell's c ends 8% shorter than in the measured structure from which it began. The calculation leaves out thermal and zero-point expansion."]}, "run_times": {"this_property": ["HSE06 single point with band energies (48 atoms, 12 k-points, bands at 6 k-points): 39 s on 16 vCPUs (Intel Xeon).", "r²SCAN single point, 2 runs (48 atoms): 10 s (24 k-points) and 18 s (80 k-points) on 16 vCPUs (Intel Xeon).", "r²SCAN single point with band energies, 2 runs (48 atoms, 24 k-points): 20 s (bands at 59 k-points) and 22 s (bands at 106 k-points) on 16 vCPUs (Intel Xeon).", "r²SCAN+SOC single point with band energies (48 atoms, 24 k-points, with a search for the band edges over many further k-points): 34 s on 16 vCPUs (Intel Xeon).", "Together these used 38 vCPU-minutes.", "Of these, the runs added for a study of the band edges with spin–orbit coupling (methods run: r²SCAN, r²SCAN+SOC) used 28 vCPU-minutes.", "A calculation may also rest on runs that weren't added for it."]}}